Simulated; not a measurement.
{"formula": "EuCo2As2", "space_group": "I4/mmm", "property": "dilute substitutional solute", "of": {"solute": "Sr"}, "method": {"name": "r²SCAN supercell, relaxed in a fixed cell and corrected for its strain", "program": "dft", "known_error": "In pure non-magnetic metals, plain r²SCAN missed 22 measured heats of solution by 0.13 eV on average and up to 0.5, 32 changes of volume by 0.6 Å³ and up to 3.8, with transition metals' the worst, and 18 bindings with a vacancy by 0.07 eV and up to 0.2, and all three heats at saturation were 0.3 to 0.7 eV too high; no compound was checked; no magnet was checked in this functional."}, "notes": ["One atom of Sr took the place of one of Eu or Co or As in a ferromagnetic supercell of 60 atoms that repeats every 10.4 Å, and the atoms were relaxed in the fixed cell. Each of three unlike sites was calculated.", "The remaining notes are on the crystal's structure and ground state.", "r²SCAN puts Eu's filled 4f levels too high, which narrows the gap of a compound of divalent Eu or closes it, and its volume can be 5% too small.", "r²SCAN can give a metal moments that are too large, or that the real one lacks, and can choose the wrong order."], "structure": {"cell": {"a": 4.023, "c": 10.389}, "sites": [["Eu", "2a", 0, 0, 0], ["Co", "4d", 0, 0.5, 0.25], ["As", "4e", 0, 0, 0.3603]], "relaxed_in": "r²SCAN", "starting_structure": "a calculated one from the Materials Project"}, "values": {"replaces": "Eu", "heat_of_solution_from_its_element_eV": -2.1, "chemical_potential_of_the_replaced_atom_for_that_heat_from_its_element_eV": -2.47, "heat_of_solution_at_saturation_eV": 0.11, "change_of_volume_Å3_per_solute_atom": 3.5}, "ground_state": {"method": "r²SCAN", "program": "dft", "energy_above_hull_meV_per_atom": 0, "magnetic_order": "ferromagnetic"}, "notes_on_the_results": {"notes": ["Its heat of solution on Eu is −2.10 eV, counted from fcc Sr (space group Fm-3m, ferromagnetic in r²SCAN, unlike the real metal; the moments lower that metal by about 8 meV per Sr atom), so dissolving it gives off heat. That is for the growth of the host that favours the solute most, with a chemical potential, counted from the element at 0 K, of −2.47 eV for Eu, in equilibrium with elemental Co and solid CoAs₂ from the Materials Project. The heat would be 2.56 eV on Co and 3.52 eV on As, in the growth that favours each. So those differences needn't be site preferences. The Sr prefers the site of Eu to that of Co by 4.78 eV where the host is grown poorest in Eu, the site of Eu to that of Co by 4.54 eV where it is poorest in Co, and the site of Eu to that of Co by 4.46 eV where it is poorest in As. At saturation the heat on Eu is 0.11 eV, with chemical potentials, counted from the elements at 0 K, of −2.12 eV for Sr and −2.38 eV for Eu, in equilibrium with solid SrCo₂As₂ from the Materials Project. The higher the heat at saturation, the less dissolves.", "With the Sr on Eu, relaxing moves the nearest atoms: 10 As by 0.02 Å outwards; 8 Co by 0.02 Å outwards. The Sr stays on the site, and as nearest neighbours has 10 As at 3.22 to 3.75 Å and 8 Co at 3.31 Å. By the cell's stress and the host's bulk modulus, each atom of Sr would swell the crystal by 3.5 Å³, or 21% of a mean atom's volume. The Sr has next to no moment. It changes the crystal's net moment by −6.99 μB.", "On Co the Sr would change the volume by +27.9 Å³, and has 4 As at 2.71 Å and 4 Co at 2.96 Å. On As it would change the volume by +19.1 Å³, and has 4 Co at 2.69 Å and 1 As at 2.99 Å.", "No site between the atoms was calculated. Each cell was relaxed again after the Sr had been pushed 0.3 Å off its place, so that no symmetry could hold it. That gained no more than 0.02 eV. A lower form may still have been missed. Zero-point motion and the entropy of vibrations are left out."]}, "run_times": {"this_property": ["Choice of a supercell: 4 s on 16 vCPUs (AMD EPYC).", "r²SCAN single point, 3 runs (5 atoms, 1,728 k-points, spin-polarised): 27 to 30 s each on 4 vCPUs (Intel Xeon), summing to 84 s.", "r²SCAN single point, 3 runs (60 atoms, 144 k-points, spin-polarised): 4.6 to 16 min each on 16 vCPUs, summing to 27 min.", "r²SCAN relaxation in a fixed cell, 9 runs (60 atoms, 16 k-points, spin-polarised): from 56 s (4 steps) to 4.0 min (5 steps) on 16 vCPUs, summing to 20 min.", "Together these used 13 vCPU-hours.", "Its runs, timed or not, include those on the perfect crystal, but not any shared ones behind its elements' energies and its competing phases."]}}